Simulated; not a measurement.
{"formula": "C18H15IO2S", "space_group": "P2_1", "property": "electric field gradients and quadrupole couplings", "method": {"name": "r²SCAN+rVV10", "program": "dft", "known_error": "In our tests on 74 crystals, 83 quadrupole couplings of various elements lay typically 10% from the measured ones, and within 25% four times in five, though small ones can be far off."}, "notes": ["The gradients are for atoms at rest. Vzz is the tensor's principal value of largest size. A coupling is the size of eQVzz/h, for the isotope's tabulated quadrupole moment Q (Stone, IAEA, INDC(NDS)-0833, 2021). A site's number counts its element's sites in the structure's order.", "Spin–orbit coupling is left out, which can move the gradients at and beside I. In our tests it moved some heavy elements' by next to nothing, and Bi's in Bi₂Se₃ by over half.", "Our tests had no ²H. Where water or a CH₃, NH₃ or NH₄ group turns, a measured coupling is an average, and can be far smaller.", "The remaining notes are on the crystal's structure and ground state.", "In a crystal of molecules, the gap in r²SCAN+rVV10 was typically 35 to 45% narrower than by G₀W₀ in our tests."], "caution": "Some of these results are doubtful; see the notes after them.", "structure": {"cell": {"a": 9.942, "b": 8.391, "c": 10.367, "beta": 116.36}, "sites": [["C", "2a", 0.0132, 0, 0.2773], ["C", "2a", 0.0397, 0.603, 0.8359], ["C", "2a", 0.0612, 0.4158, 0.5254], ["C", "2a", 0.0765, 0.5046, 0.6456], ["C", "2a", 0.1471, 0.8933, 0.3164], ["C", "2a", 0.1624, 0.4372, 0.4687], ["C", "2a", 0.1682, 0.8404, 0.1855], ["C", "2a", 0.1968, 0.6142, 0.7061], ["C", "2a", 0.2249, 0.1703, 0.9007], ["C", "2a", 0.2423, 0.1209, 0.7813], ["C", "2a", 0.2811, 0.5463, 0.5302], ["C", "2a", 0.2925, 0.9734, 0.4204], ["C", "2a", 0.299, 0.6357, 0.6493], ["C", "2a", 0.3196, 0.2881, 0.9893], ["C", "2a", 0.3545, 0.1872, 0.7519], ["C", "2a", 0.3767, 0.1378, 0.6256], ["C", "2a", 0.4313, 0.3561, 0.9613], ["C", "2a", 0.4486, 0.3043, 0.8424], ["H", "2a", 0.0042, 0.1227, 0.0872], ["H", "2a", 0.0292, 0.83, 0.5224], ["H", "2a", 0.0642, 0.7906, 0.1032], ["H", "2a", 0.1303, 0.7871, 0.3689], ["H", "2a", 0.1497, 0.3665, 0.3763], ["H", "2a", 0.1382, 0.1174, 0.9233], ["H", "2a", 0.1679, 0.0311, 0.7106], ["H", "2a", 0.1997, 0.9412, 0.1376], ["H", "2a", 0.2571, 0.7513, 0.2163], ["H", "2a", 0.3162, 0.0765, 0.3696], ["H", "2a", 0.3603, 0.5618, 0.4855], ["H", "2a", 0.3868, 0.8905, 0.4543], ["H", "2a", 0.3905, 0.7202, 0.6968], ["H", "2a", 0.4652, 0.8553, 0.1819], ["H", "2a", 0.5034, 0.4486, 0.0304], ["O", "2a", 0.2781, 0.0266, 0.5462], ["O", "2a", 0.4737, 0.1915, 0.5969], ["S", "2a", 0.1964, 0.7082, 0.8549], ["I", "2a", 0.2941, 0.3671, 0.1693]], "relaxed_in": "r²SCAN+rVV10", "starting_structure": "a measured one from the Crystallography Open Database"}, "values": {"sites": {"C1": {"Vzz_1e21_V_per_m2": 1.91, "asymmetry": 0.2}, "C2": {"Vzz_1e21_V_per_m2": -2.24, "asymmetry": 0.27}, "C3": {"Vzz_1e21_V_per_m2": 2.81, "asymmetry": 0.18}, "C4": {"Vzz_1e21_V_per_m2": 2.18, "asymmetry": 0.34}, "C5": {"Vzz_1e21_V_per_m2": -0.85, "asymmetry": 0.52}, "C6": {"Vzz_1e21_V_per_m2": 2.62, "asymmetry": 0.18}, "C7": {"Vzz_1e21_V_per_m2": 0.78, "asymmetry": 0.74}, "C8": {"Vzz_1e21_V_per_m2": -2.5, "asymmetry": 0.02}, "C9": {"Vzz_1e21_V_per_m2": 2.39, "asymmetry": 0.26}, "C10": {"Vzz_1e21_V_per_m2": 3.39, "asymmetry": 0.1}, "C11": {"Vzz_1e21_V_per_m2": 2.84, "asymmetry": 0.02}, "C12": {"Vzz_1e21_V_per_m2": 4.81, "asymmetry": 0.21}, "C13": {"Vzz_1e21_V_per_m2": 2.46, "asymmetry": 0.26}, "C14": {"Vzz_1e21_V_per_m2": -3.36, "asymmetry": 0.3}, "C15": {"Vzz_1e21_V_per_m2": 2.11, "asymmetry": 0.68}, "C16": {"Vzz_1e21_V_per_m2": -3.36, "asymmetry": 0.92}, "C17": {"Vzz_1e21_V_per_m2": 2.6, "asymmetry": 0.25}, "C18": {"Vzz_1e21_V_per_m2": 3.4, "asymmetry": 0.03}, "H1": {"Vzz_1e21_V_per_m2": 3.02, "asymmetry": 0.09, "isotope": "2H", "quadrupole_coupling_size_MHz": 0.209, "highest_NQR_line_MHz": 0.161}, "H2": {"Vzz_1e21_V_per_m2": 2.85, "asymmetry": 0.06, "isotope": "2H", "quadrupole_coupling_size_MHz": 0.197, "highest_NQR_line_MHz": 0.151}, "H3": {"Vzz_1e21_V_per_m2": 2.86, "asymmetry": 0.03, "isotope": "2H", "quadrupole_coupling_size_MHz": 0.198, "highest_NQR_line_MHz": 0.15}, "H4": {"Vzz_1e21_V_per_m2": 2.65, "asymmetry": 0.02, "isotope": "2H", "quadrupole_coupling_size_MHz": 0.183, "highest_NQR_line_MHz": 0.138}, "H5": {"Vzz_1e21_V_per_m2": 2.88, "asymmetry": 0.07, "isotope": "2H", "quadrupole_coupling_size_MHz": 0.199, "highest_NQR_line_MHz": 0.153}, "H6": {"Vzz_1e21_V_per_m2": 2.91, "asymmetry": 0.07, "isotope": "2H", "quadrupole_coupling_size_MHz": 0.201, "highest_NQR_line_MHz": 0.154}, "H7": {"Vzz_1e21_V_per_m2": 2.85, "asymmetry": 0.05, "isotope": "2H", "quadrupole_coupling_size_MHz": 0.197, "highest_NQR_line_MHz": 0.15}, "H8": {"Vzz_1e21_V_per_m2": 2.78, "asymmetry": 0.02, "isotope": "2H", "quadrupole_coupling_size_MHz": 0.192, "highest_NQR_line_MHz": 0.145}, "H9": {"Vzz_1e21_V_per_m2": 2.75, "asymmetry": 0.03, "isotope": "2H", "quadrupole_coupling_size_MHz": 0.19, "highest_NQR_line_MHz": 0.143}, "H10": {"Vzz_1e21_V_per_m2": 2.65, "asymmetry": 0.09, "isotope": "2H", "quadrupole_coupling_size_MHz": 0.183, "highest_NQR_line_MHz": 0.141}, "H11": {"Vzz_1e21_V_per_m2": 2.79, "asymmetry": 0.07, "isotope": "2H", "quadrupole_coupling_size_MHz": 0.193, "highest_NQR_line_MHz": 0.148}, "H12": {"Vzz_1e21_V_per_m2": 2.6, "asymmetry": 0.08, "isotope": "2H", "quadrupole_coupling_size_MHz": 0.18, "highest_NQR_line_MHz": 0.138}, "H13": {"Vzz_1e21_V_per_m2": 2.87, "asymmetry": 0.07, "isotope": "2H", "quadrupole_coupling_size_MHz": 0.198, "highest_NQR_line_MHz": 0.152}, "H14": {"Vzz_1e21_V_per_m2": 2.88, "asymmetry": 0.04, "isotope": "2H", "quadrupole_coupling_size_MHz": 0.199, "highest_NQR_line_MHz": 0.151}, "H15": {"Vzz_1e21_V_per_m2": 2.85, "asymmetry": 0.07, "isotope": "2H", "quadrupole_coupling_size_MHz": 0.197, "highest_NQR_line_MHz": 0.151}, "O1": {"Vzz_1e21_V_per_m2": 15.3, "asymmetry": 0.36, "isotope": "17O", "quadrupole_coupling_size_MHz": 9.46, "highest_NQR_line_MHz": 2.77}, "O2": {"Vzz_1e21_V_per_m2": -14.7, "asymmetry": 0.05, "isotope": "17O", "quadrupole_coupling_size_MHz": 9.07, "highest_NQR_line_MHz": 2.72}, "S": {"Vzz_1e21_V_per_m2": 17.3, "asymmetry": 0.76, "isotope": "33S", "quadrupole_coupling_size_MHz": 29.0, "highest_NQR_line_MHz": 15.8}, "I": {"Vzz_1e21_V_per_m2": 107, "asymmetry": 0.09, "Vzz_axis": "towards a neighbouring C", "isotope": "127I", "quadrupole_coupling_size_MHz": 1777, "highest_NQR_line_MHz": 532}}}, "ground_state": {"method": "r²SCAN+rVV10", "program": "dft", "energy_above_hull_meV_per_atom": 175, "magnetic_order": "none"}, "notes_on_the_results": {"notes": ["Among the atoms of I, Vzz lies along 2 different directions.", "By Löwdin's projections, I's p orbital along the axis of Vzz holds 1.11 electrons, and the two across it 1.94 each on average. These counts move charge from anions to cations, so they compare only between sites with like neighbours, and to about 0.03 electron. In our tests such counts followed large changes of a gradient, but not always those of about 10%.", "Where the asymmetry is near 1, Vzz's sign and axis say little."]}, "run_times": {"this_property": ["r²SCAN+rVV10 single point with electric field gradients (74 atoms, 60 k-points): 71 s on 16 vCPUs (Intel Xeon).", "r²SCAN+rVV10 single point (74 atoms, 60 k-points): 2.0 min on 16 vCPUs (Intel Xeon).", "Together these used 51 vCPU-minutes."]}}